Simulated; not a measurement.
{"material": "β-Al₁.₂₅In₀.₂₅Ga₀.₅O₃/β-Al₁.₂₅Ga₀.₇₅O₃ on β-Ga₂O₃(010)", "family": "junctions of β-Ga₂O₃'s alloys", "design": {"substrate": "beta-Ga2O3", "face": "010", "first": "beta-Al1.25In0.25Ga0.5O3", "second": "beta-Al1.25Ga0.75O3"}, "junction": "β-Al₁.₂₅In₀.₂₅Ga₀.₅O₃/β-Al₁.₂₅Ga₀.₇₅O₃ on β-Ga₂O₃(010)", "structure": "β-gallia", "substrate": "β-Ga₂O₃", "face": "(010)", "method": {"program": "dft", "version": "0.2.0 for most permittivities and relaxations of superlattices", "settings": "PAW at 520 eV. Each layer is relaxed in r²SCAN as a strained bulk crystal. Its band edges are those of a dielectric-dependent hybrid, which is PBE0 with its share of exact exchange set once to the inverse of the layer's electronic permittivity in r²SCAN. r²SCAN adds the shifts from a finer k-mesh and from spin–orbit coupling. The potentials at the atoms of an r²SCAN superlattice line up the two layers, whose middles are held while the interfaces relax, and the barriers are the mean of its two interfaces'."}, "check_against_measurements": {"summary": "The barrier for electrons was compared with 10 measured junctions of β-(Al,Ga)₂O₃ on β-Ga₂O₃ (Bhuiyan et al., 2020, 2021 and 2023; Wakabayashi et al., 2018), each a valence offset from photoemission plus measured gaps, with up to 52% Al, which was rounded to eighths. Its mean error was 0.07 eV in a value and 0.12 eV in a change between two junctions, but nine of the ten come from one laboratory and are uncertain by 0.15 to 0.2 eV, and four are on (100), which isn't offered here since its calculated value depends by up to 0.2 eV on where the alloy's cell is cut. The barrier for holes, on which the type of alignment rests, failed its check, and the face's effect, alloys with In or more Al, other substrates and the gaps are unchecked.", "properties": {"barrier for electrons": {"bar": "met", "least_change_taken_as_resolved": "0.2 eV"}}, "failed": {"barrier for holes": "an error in a change of 0.133 eV, against a bar of 0.06 and 0.125 for predicting no change"}}, "warnings": "An alloy is one small ordered cell, the interfaces are undoped, and the atoms don't vibrate. Whether a layer could be grown, or would relax its strain, separate or take another structure, is untested.", "definitions": "The barrier for electrons is the second layer's conduction edge less the first's, and that for holes is the first's valence edge less the second's. Of the four methods, the last is the result, and the only one that the check against measurements speaks of. The substrate only sets the lattice in the plane. Strain is positive under tension, against a lattice that in an alloy is interpolated linearly between calculated ones.", "barriers_from_the_first_layer_into_the_second_eV": {"r²SCAN": {"electrons": 0.472, "holes": -0.115}, "HSE06": {"electrons": 0.496, "holes": -0.099}, "dielectric-dependent hybrid": {"electrons": 0.521, "holes": -0.072}, "that hybrid with spin–orbit coupling": {"electrons": 0.52, "holes": -0.072}}, "calculated_alignment": "between straddling and staggered, as one barrier is under 0.1 eV", "layers": [{"material": "β-Al₁.₂₅In₀.₂₅Ga₀.₅O₃", "is_an_ordered_model_of_an_alloy": true, "strains_along_the_cell_vectors_in_the_plane_percent": [1.15, 0.8], "principal_strains_in_the_plane_percent": [0.55, 1.26], "strain_along_the_growth_percent": -0.57, "mean_bonds_A": {"In–O": 2.133, "Al–O": 1.956, "Al–O in tetrahedra": 1.788, "Ga–O in tetrahedra": 1.842}, "electronic_permittivity_r2scan": 3.31, "share_of_exact_exchange": 0.302, "orbitals_of_the_edges_r2scan": {"valence": {"O 2p": 0.978, "Al 3p": 0.013}, "conduction": {"O 2s": 0.274, "O 2p": 0.115, "In 5s": 0.183, "In 5p": 0.007, "Al 3s": 0.153, "Al 3p": 0.016, "Ga 4s": 0.248}}, "gap_eV": {"r²SCAN": 3.557, "HSE06": 4.651, "dielectric-dependent hybrid": 5.918, "that hybrid with spin–orbit coupling": 5.919}, "structure_before_relaxing_A": {"symbols": ["O", "O", "O", "O", "O", "O", "O", "O", "O", "O", "O", "O", "In", "Al", "Al", "Al", "Al", "Al", "Ga", "Ga"], "cell": [[5.809, 0.0, 0.0], [-2.925066, 11.899769, 0.0], [0.0, 0.0, 2.988865]], "positions": [[0.156354, 1.963462, 0.0], [2.764431, 2.05866, 0.0], [0.04208, 5.902285, 0.0], [2.841854, 5.997484, 0.0], [0.119503, 9.841109, 0.0], [2.72758, 9.936307, 0.0], [4.304387, 0.047599, 1.494432], [1.582036, 3.891225, 1.494432], [4.190113, 3.986423, 1.494432], [-1.306179, 7.913346, 1.494432], [1.301898, 8.008545, 1.494432], [-1.420453, 11.85217, 1.494432], [2.990452, 4.045922, 0.0], [-0.106518, 7.853848, 0.0], [1.356015, 1.903963, 1.494432], [1.527919, 9.995806, 1.494432], [4.354899, 1.070979, 0.0], [-1.470965, 10.82879, 0.0], [-0.008432, 4.878905, 1.494432], [2.892366, 7.020864, 1.494432]]}, "structure_after_relaxing_A": {"symbols": ["O", "O", "O", "O", "O", "O", "O", "O", "O", "O", "O", "O", "In", "Al", "Al", "Al", "Al", "Al", "Ga", "Ga"], "cell": [[5.809, 0.0, 0.0], [-2.925066, 11.899769, 0.0], [0.0, 0.0, 2.987773]], "positions": [[0.133352, 1.700759, 0.0], [2.716427, 1.838043, 0.0], [0.10988, 6.065597, -0.0], [2.877985, 6.17653, -0.0], [0.094466, 9.885419, 0.0], [2.68972, 10.014821, 0.0], [4.275379, 0.016334, 1.493887], [1.431247, 3.733743, 1.493887], [4.381359, 3.947038, 1.493887], [-1.205162, 7.995172, 1.493887], [1.296515, 8.153105, 1.493887], [-1.458646, 11.726856, 1.493887], [2.957136, 4.036182, 0.0], [-0.040671, 7.960462, -0.0], [1.29331, 1.702451, 1.493887], [1.490793, 10.069649, 1.493887], [4.317387, 0.966297, 0.0], [-1.501552, 10.782545, 0.0], [0.045787, 4.989192, 1.493887], [2.934628, 7.237497, 1.493887]]}}, {"material": "β-Al₁.₂₅Ga₀.₇₅O₃", "is_an_ordered_model_of_an_alloy": true, "strains_along_the_cell_vectors_in_the_plane_percent": [2.09, 2.33], "principal_strains_in_the_plane_percent": [2.06, 2.43], "strain_along_the_growth_percent": -1.56, "mean_bonds_A": {"Al–O": 1.946, "Al–O in tetrahedra": 1.797, "Ga–O in tetrahedra": 1.852}, "electronic_permittivity_r2scan": 3.28, "share_of_exact_exchange": 0.305, "orbitals_of_the_edges_r2scan": {"valence": {"O 2p": 0.98, "Al 3p": 0.006, "Ga 4p": 0.006}, "conduction": {"O 2s": 0.295, "O 2p": 0.07, "Al 3s": 0.232, "Al 3p": 0.006, "Ga 4s": 0.376, "Ga 4p": 0.022}}, "gap_eV": {"r²SCAN": 3.914, "HSE06": 5.047, "dielectric-dependent hybrid": 6.367, "that hybrid with spin–orbit coupling": 6.367}, "structure_before_relaxing_A": {"symbols": ["O", "O", "O", "O", "O", "O", "O", "O", "O", "O", "O", "O", "Al", "Al", "Al", "Al", "Al", "Ga", "Ga", "Ga"], "cell": [[5.809, 0.0, 0.0], [-2.925066, 11.899769, 0.0], [0.0, 0.0, 2.918885]], "positions": [[0.156354, 1.963462, 0.0], [2.764431, 2.05866, 0.0], [0.04208, 5.902285, 0.0], [2.841854, 5.997484, 0.0], [0.119503, 9.841109, 0.0], [2.72758, 9.936307, 0.0], [4.304387, 0.047599, 1.459442], [1.582036, 3.891225, 1.459442], [4.190113, 3.986423, 1.459442], [-1.306179, 7.913346, 1.459442], [1.301898, 8.008545, 1.459442], [-1.420453, 11.85217, 1.459442], [2.990452, 4.045922, 0.0], [-0.106518, 7.853848, 0.0], [1.356015, 1.903963, 1.459442], [1.527919, 9.995806, 1.459442], [4.354899, 1.070979, 0.0], [-1.470965, 10.82879, 0.0], [-0.008432, 4.878905, 1.459442], [2.892366, 7.020864, 1.459442]]}, "structure_after_relaxing_A": {"symbols": ["O", "O", "O", "O", "O", "O", "O", "O", "O", "O", "O", "O", "Al", "Al", "Al", "Al", "Al", "Ga", "Ga", "Ga"], "cell": [[5.809, 0.0, 0.0], [-2.925066, 11.899769, 0.0], [0.0, 0.0, 2.911936]], "positions": [[0.163925, 1.878439, 0.0], [2.797499, 2.056325, 0.0], [0.053176, 5.965688, 0.0], [2.836162, 5.921722, 0.0], [0.130848, 9.830662, 0.0], [2.664833, 9.999186, 0.0], [4.303023, 0.070143, 1.455968], [1.584389, 3.829642, 1.455968], [4.149592, 4.006646, 1.455968], [-1.25969, 7.895209, 1.455968], [1.298085, 8.052184, 1.455968], [-1.403967, 11.906521, 1.455968], [2.960225, 4.025649, 0.0], [-0.058758, 7.851049, 0.0], [1.377301, 1.873881, 1.455968], [1.480697, 10.052212, 1.455968], [4.361417, 1.082642, 0.0], [-1.487827, 10.809181, 0.0], [-0.015688, 4.853231, 1.455968], [2.904098, 7.037479, 1.455968]]}}], "superlattice": {"thicknesses_A": {"β-Al₁.₂₅Ga₀.₇₅O₃": 10.2, "β-Al₁.₂₅In₀.₂₅Ga₀.₅O₃": 10.5}, "atoms_held": [2, 5, 9, 12, 16, 19, 22, 25, 29, 32, 36, 39, 44, 47, 50, 53, 58, 61, 64, 67, 71, 74, 78, 81, 85, 88, 93, 96, 100, 103, 107, 110, 113, 116, 121, 124, 127, 130, 135, 138], "structure_before_relaxing_A": {"symbols": ["O", "O", "O", "O", "O", "O", "O", "O", "O", "O", "O", "O", "O", "O", "O", "O", "O", "O", "O", "O", "O", "O", "O", "O", "O", "O", "O", "O", "O", "O", "O", "O", "O", "O", "O", "O", "O", "O", "O", "O", "O", "O", "Al", "Al", "Al", "Al", "Al", "Al", "Al", "Al", "Al", "Al", "Al", "Al", "Al", "Al", "Al", "Al", "Al", "Al", "Ga", "Ga", "Ga", "Ga", "Ga", "Ga", "Ga", "Ga", "Ga", "Ga", "O", "O", "O", "O", "O", "O", "O", "O", "O", "O", "O", "O", "O", "O", "O", "O", "O", "O", "O", "O", "O", "O", "O", "O", "O", "O", "O", "O", "O", "O", "O", "O", "O", "O", "O", "O", "O", "O", "O", "O", "O", "O", "In", "In", "In", "Al", "Al", "Al", "Al", "Al", "Al", "Al", "Al", "Al", "Al", "Al", "Al", "Al", "Al", "Al", "Al", "Al", "Al", "Ga", "Ga", "Ga", "Ga", "Ga", "Ga", "Ga"], "cell": [[5.809, 0.0, 0.0], [-2.925066, 11.899769, 0.0], [0.0, 0.0, 20.648981]], "positions": [[0.163925, 1.878439, 0.0], [0.163925, 1.878439, 2.911936], [0.163925, 1.878439, 5.823872], [0.163925, 1.878439, 8.735808], [2.797499, 2.056325, 2.911936], [2.797499, 2.056325, 5.823872], [2.797499, 2.056325, 8.735808], [0.053176, 5.965688, 0.0], [0.053176, 5.965688, 2.911936], [0.053176, 5.965688, 5.823872], [0.053176, 5.965688, 8.735808], [2.836162, 5.921722, 2.911936], [2.836162, 5.921722, 5.823872], [2.836162, 5.921722, 8.735808], [0.130848, 9.830662, 0.0], [0.130848, 9.830662, 2.911936], [0.130848, 9.830662, 5.823872], [0.130848, 9.830662, 8.735808], [2.664833, 9.999186, 2.911936], [2.664833, 9.999186, 5.823872], [2.664833, 9.999186, 8.735808], [4.303023, 0.070143, 1.455968], [4.303023, 0.070143, 4.367904], [4.303023, 0.070143, 7.27984], [1.584389, 3.829642, 1.455968], [1.584389, 3.829642, 4.367904], [1.584389, 3.829642, 7.27984], [1.584389, 3.829642, 10.191776], [4.149592, 4.006646, 1.455968], [4.149592, 4.006646, 4.367904], [4.149592, 4.006646, 7.27984], [-1.25969, 7.895209, 1.455968], [-1.25969, 7.895209, 4.367904], [-1.25969, 7.895209, 7.27984], [-1.25969, 7.895209, 10.191776], [1.298085, 8.052184, 1.455968], [1.298085, 8.052184, 4.367904], [1.298085, 8.052184, 7.27984], [1.521099, 0.006752, 1.455968], [1.521099, 0.006752, 4.367904], [1.521099, 0.006752, 7.27984], [1.521099, 0.006752, 10.191776], [2.960225, 4.025649, 0.0], [2.960225, 4.025649, 2.911936], [2.960225, 4.025649, 5.823872], [2.960225, 4.025649, 8.735808], [-0.058758, 7.851049, 2.911936], [-0.058758, 7.851049, 5.823872], [-0.058758, 7.851049, 8.735808], [1.377301, 1.873881, 1.455968], [1.377301, 1.873881, 4.367904], [1.377301, 1.873881, 7.27984], [1.480697, 10.052212, 1.455968], [1.480697, 10.052212, 4.367904], [1.480697, 10.052212, 7.27984], [1.480697, 10.052212, 10.191776], [4.361417, 1.082642, 0.0], [4.361417, 1.082642, 2.911936], [4.361417, 1.082642, 5.823872], [4.361417, 1.082642, 8.735808], [-1.487827, 10.809181, 2.911936], [-1.487827, 10.809181, 5.823872], [-1.487827, 10.809181, 8.735808], [-0.015688, 4.853231, 1.455968], [-0.015688, 4.853231, 4.367904], [-0.015688, 4.853231, 7.27984], [2.904098, 7.037479, 1.455968], [2.904098, 7.037479, 4.367904], [2.904098, 7.037479, 7.27984], [2.904098, 7.037479, 10.191776], [0.133352, 1.700759, 11.685662], [0.133352, 1.700759, 14.673435], [0.133352, 1.700759, 17.661208], [2.716427, 1.838043, 11.685662], [2.716427, 1.838043, 14.673435], [2.716427, 1.838043, 17.661208], [2.716427, 1.838043, -0.0], [0.10988, 6.065597, 11.685662], [0.10988, 6.065597, 14.673435], [0.10988, 6.065597, 17.661208], [2.877985, 6.17653, 11.685662], [2.877985, 6.17653, 14.673435], [2.877985, 6.17653, 17.661208], [2.877985, 6.17653, -0.0], [0.094466, 9.885419, 11.685662], [0.094466, 9.885419, 14.673435], [0.094466, 9.885419, 17.661208], [2.68972, 10.014821, 11.685662], [2.68972, 10.014821, 14.673435], [2.68972, 10.014821, 17.661208], [2.68972, 10.014821, -0.0], [4.275379, 0.016334, 10.191776], [4.275379, 0.016334, 13.179549], [4.275379, 0.016334, 16.167322], [4.275379, 0.016334, 19.155095], [1.431247, 3.733743, 13.179549], [1.431247, 3.733743, 16.167322], [1.431247, 3.733743, 19.155095], [4.381359, 3.947038, 10.191776], [4.381359, 3.947038, 13.179549], [4.381359, 3.947038, 16.167322], [4.381359, 3.947038, 19.155095], [-1.205162, 7.995172, 13.179549], [-1.205162, 7.995172, 16.167322], [-1.205162, 7.995172, 19.155095], [1.296515, 8.153105, 10.191776], [1.296515, 8.153105, 13.179549], [1.296515, 8.153105, 16.167322], [1.296515, 8.153105, 19.155095], [-1.458646, 11.726856, 13.179549], [-1.458646, 11.726856, 16.167322], [-1.458646, 11.726856, 19.155095], [2.957136, 4.036182, 11.685662], [2.957136, 4.036182, 14.673435], [2.957136, 4.036182, 17.661208], [-0.040671, 7.960462, 11.685662], [-0.040671, 7.960462, 14.673435], [-0.040671, 7.960462, 17.661208], [-0.040671, 7.960462, -0.0], [1.29331, 1.702451, 10.191776], [1.29331, 1.702451, 13.179549], [1.29331, 1.702451, 16.167322], [1.29331, 1.702451, 19.155095], [1.490793, 10.069649, 13.179549], [1.490793, 10.069649, 16.167322], [1.490793, 10.069649, 19.155095], [4.317387, 0.966297, 11.685662], [4.317387, 0.966297, 14.673435], [4.317387, 0.966297, 17.661208], [-1.501552, 10.782545, 11.685662], [-1.501552, 10.782545, 14.673435], [-1.501552, 10.782545, 17.661208], [-1.501552, 10.782545, -0.0], [0.045787, 4.989192, 10.191776], [0.045787, 4.989192, 13.179549], [0.045787, 4.989192, 16.167322], [0.045787, 4.989192, 19.155095], [2.934628, 7.237497, 13.179549], [2.934628, 7.237497, 16.167322], [2.934628, 7.237497, 19.155095]]}, "structure_after_relaxing_A": {"symbols": ["O", "O", "O", "O", "O", "O", "O", "O", "O", "O", "O", "O", "O", "O", "O", "O", "O", "O", "O", "O", "O", "O", "O", "O", "O", "O", "O", "O", "O", "O", "O", "O", "O", "O", "O", "O", "O", "O", "O", "O", "O", "O", "Al", "Al", "Al", "Al", "Al", "Al", "Al", "Al", "Al", "Al", "Al", "Al", "Al", "Al", "Al", "Al", "Al", "Al", "Ga", "Ga", "Ga", "Ga", "Ga", "Ga", "Ga", "Ga", "Ga", "Ga", "O", "O", "O", "O", "O", "O", "O", "O", "O", "O", "O", "O", "O", "O", "O", "O", "O", "O", "O", "O", "O", "O", "O", "O", "O", "O", "O", "O", "O", "O", "O", "O", "O", "O", "O", "O", "O", "O", "O", "O", "O", "O", "In", "In", "In", "Al", "Al", "Al", "Al", "Al", "Al", "Al", "Al", "Al", "Al", "Al", "Al", "Al", "Al", "Al", "Al", "Al", "Al", "Ga", "Ga", "Ga", "Ga", "Ga", "Ga", "Ga"], "cell": [[5.809, 0.0, 0.0], [-2.925066, 11.899769, 0.0], [0.0, 0.0, 20.648981]], "positions": [[0.165086, 1.794878, -0.030743], [0.173266, 1.850432, 2.89227], [0.163925, 1.878439, 5.823872], [0.168528, 1.799056, 8.746764], [2.794972, 2.044795, 2.89982], [2.797499, 2.056325, 5.823872], [2.792533, 2.023478, 8.735318], [0.069707, 6.020427, -0.000771], [0.051833, 5.970468, 2.908399], [0.053176, 5.965688, 5.823872], [0.076041, 6.017026, 8.721192], [2.825882, 5.928057, 2.902003], [2.836162, 5.921722, 5.823872], [2.838016, 5.944549, 8.770906], [0.08327, 9.863502, -0.01115], [0.12822, 9.830953, 2.9108], [0.130848, 9.830662, 5.823872], [0.130794, 9.836866, 8.730918], [2.662018, 10.009999, 2.903334], [2.664833, 9.999186, 5.823872], [2.657622, 9.988562, 8.751378], [4.290891, 0.062959, 1.446243], [4.303023, 0.070143, 4.367904], [4.300882, 0.062604, 7.275249], [1.575024, 3.823818, 1.450911], [1.584389, 3.829642, 4.367904], [1.581899, 3.82796, 7.273076], [1.515526, 3.781232, 10.07476], [4.142691, 4.020651, 1.480126], [4.149592, 4.006646, 4.367904], [4.151229, 4.016112, 7.247925], [-1.269002, 7.903064, 1.447078], [-1.25969, 7.895209, 4.367904], [-1.265119, 7.901971, 7.278957], [-1.237397, 7.943691, 10.201741], [1.300102, 8.076276, 1.43213], [1.298085, 8.052184, 4.367904], [1.300501, 8.058686, 7.280244], [1.514512, -0.052818, 1.371444], [1.521099, 0.006752, 4.367904], [1.522242, -0.013602, 7.296504], [1.488555, -0.085574, 10.284173], [2.947839, 4.010826, 0.044987], [2.953424, 4.023785, 2.921253], [2.960225, 4.025649, 5.823872], [2.954246, 4.009741, 8.675494], [-0.06498, 7.862879, 2.907842], [-0.058758, 7.851049, 5.823872], [-0.056223, 7.890139, 8.73069], [1.37649, 1.829524, 1.427759], [1.377301, 1.873881, 4.367904], [1.375489, 1.847642, 7.290115], [1.486768, 10.06021, 1.430645], [1.480697, 10.052212, 4.367904], [1.480968, 10.054131, 7.282307], [1.48153, 10.058362, 10.227304], [4.347757, 1.050694, -0.026949], [4.361399, 1.07128, 2.903333], [4.361417, 1.082642, 5.823872], [4.35073, 1.053671, 8.744979], [-1.487183, 10.819088, 2.888667], [-1.487827, 10.809181, 5.823872], [-1.495038, 10.796123, 8.765699], [-0.02153, 4.872539, 1.440133], [-0.015688, 4.853231, 4.367904], [-0.016797, 4.867898, 7.287573], [2.896453, 7.037199, 1.438186], [2.904098, 7.037479, 4.367904], [2.902017, 7.036417, 7.285014], [2.914396, 7.134081, 10.18624], [0.129739, 1.772783, 11.695862], [0.133352, 1.700759, 14.673435], [0.133379, 1.745986, 17.666396], [2.727839, 1.868774, 11.698219], [2.716427, 1.838043, 14.673435], [2.723152, 1.854161, 17.660147], [2.788152, 2.02008, -0.019133], [0.075823, 6.009014, 11.669488], [0.10988, 6.065597, 14.673435], [0.07355, 6.014989, 17.692625], [2.860067, 6.155933, 11.72482], [2.877985, 6.17653, 14.673435], [2.856948, 6.152811, 17.632479], [2.831724, 5.947266, -0.051012], [0.088479, 9.87396, 11.676742], [0.094466, 9.885419, 14.673435], [0.087289, 9.873604, 17.6805], [2.691066, 10.023663, 11.700348], [2.68972, 10.014821, 14.673435], [2.685219, 10.032275, 17.660375], [2.694574, 10.037294, -0.031611], [4.28508, 0.039974, 10.201641], [4.277753, 0.019099, 13.177122], [4.275379, 0.016334, 16.167322], [4.276981, 0.041, 19.161026], [1.448142, 3.737161, 13.164047], [1.431247, 3.733743, 16.167322], [1.511895, 3.777915, 19.280541], [4.262193, 3.979552, 9.994983], [4.377289, 3.938654, 13.160264], [4.381359, 3.947038, 16.167322], [4.251505, 3.985385, 19.36027], [-1.203182, 7.99017, 13.178825], [-1.205162, 7.995172, 16.167322], [-1.241946, 7.94377, 19.158228], [1.294031, 8.102589, 10.219675], [1.29092, 8.148954, 13.180754], [1.296515, 8.153105, 16.167322], [1.295641, 8.116053, 19.154746], [-1.45786, 11.743257, 13.193654], [-1.458646, 11.726856, 16.167322], [-1.440768, 11.771684, 19.132533], [2.98221, 4.048008, 11.632891], [2.957136, 4.036182, 14.673435], [2.976564, 4.036975, 17.711017], [-0.050753, 7.921447, 11.679114], [-0.040671, 7.960462, 14.673435], [-0.054131, 7.930401, 17.678044], [-0.065033, 7.90225, -0.010859], [1.332301, 1.784404, 10.222009], [1.301446, 1.729135, 13.188563], [1.29331, 1.702451, 16.167322], [1.332545, 1.763746, 19.148102], [1.489279, 10.066236, 13.183204], [1.490793, 10.069649, 16.167322], [1.488676, 10.064079, 19.147602], [4.329437, 0.988425, 11.695847], [4.317387, 0.966297, 14.673435], [4.326955, 0.973945, 17.659726], [-1.498764, 10.789276, 11.715173], [-1.501552, 10.782545, 14.673435], [-1.500275, 10.78869, 17.661162], [-1.495207, 10.802236, -0.045878], [0.017461, 4.914985, 10.175957], [0.050853, 4.97319, 13.187031], [0.045787, 4.989192, 16.167322], [0.013992, 4.916667, 19.190855], [2.932942, 7.240872, 13.188002], [2.934628, 7.237497, 16.167322], [2.910301, 7.12811, 19.175977]]}}, "run_times": ["r²SCAN relaxation of a strained layer in the DFT code (20 atoms): 37 s on 16 vCPUs (AMD EPYC).", "r²SCAN bands and permittivity of a strained layer in the DFT code (20 atoms): 96 s on 16 vCPUs (AMD EPYC).", "r²SCAN, HSE06, dielectric-dependent hybrid and spin–orbit levels of a strained layer in the DFT code (20 atoms): 104 s on 16 vCPUs (AMD EPYC).", "r²SCAN relaxation of a strained layer in the DFT code (20 atoms): 55 s on 16 vCPUs (AMD EPYC).", "r²SCAN bands and permittivity of a strained layer in the DFT code (20 atoms): 262 s on 16 vCPUs (AMD EPYC).", "r²SCAN, HSE06, dielectric-dependent hybrid and spin–orbit levels of a strained layer in the DFT code (20 atoms): 74 s on 16 vCPUs (AMD EPYC).", "r²SCAN relaxation of the superlattice (140 atoms): 78 s on 16 vCPUs (AMD EPYC)."]}